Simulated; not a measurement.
{"formula": "Rb3MgI5", "space_group": "I4/mcm", "property": "relaxed structure and formation energy", "method": {"name": "r²SCAN+rVV10", "program": "our DFT code"}, "notes": ["A learned potential took the relaxation's first steps, and DFT finished it. No distortion of lower symmetry was looked for, except any that an order of spins or orbitals brings, so the crystal may be unstable against one.", "The values with spin–orbit coupling rest on a further run, with no atom moved. All the others leave it out. In our tests on six compounds, our DFT code and VASP differed by 0.01 eV per atom on average in the coupling's effect on the formation energy.", "The hull is built from a list of measured and predicted phases of these elements, in the same method. Most of those were relaxed by a learned potential and then loosely by DFT, which in a few left the potential's cell as it was.", "A label such as Rb1 counts that element's sites, in the structure's order.", "The formation energy is relative to bcc Rb, hcp Mg and solid I₂.", "Our list of phases has no other structure of this formula, so none was compared.", "The gap of a halide in r²SCAN+rVV10 is typically 25 to 35% too narrow, by our tests.", "With spin–orbit coupling a gap in r²SCAN+rVV10 is usually too narrow, so it needn't be nearer the real one than the gap without."], "structure": {"cell": {"a": 9.646, "c": 16.454}, "sites": [["Rb", "4a", 0, 0, 0.25], ["Rb", "8h", 0.1511, 0.6511, 0], ["Mg", "4b", 0, 0.5, 0.25], ["I", "4c", 0, 0, 0], ["I", "16l", 0.1558, 0.6558, 0.3517]], "relaxed_in": "r²SCAN+rVV10", "before_relaxation": {"source": "a calculated one from the Alexandria database", "space_group": "I4/mcm", "cell": {"a": 10.071, "c": 16.705}, "sites": [["Rb", "4a", 0, 0, 0.25], ["Rb", "8h", 0.1581, 0.6581, 0], ["Mg", "4b", 0, 0.5, 0.25], ["I", "4c", 0, 0, 0], ["I", "16l", 0.1504, 0.6504, 0.3511]]}}, "values": {"formation_energy_eV_per_atom": -1.551, "energy_above_hull_meV_per_atom": 5, "cohesive_energy_eV_per_atom": 2.84, "band_gap_eV": 3.85, "gap_is_direct": false, "least_direct_gap_eV": 4.06, "density_g_per_cm3": 3.97, "volume_Å3_per_atom": 42.53, "magnetic_order": "none", "formation_energy_with_spin_orbit_eV_per_atom": -1.535, "band_gap_with_spin_orbit_eV": 3.72, "least_direct_gap_with_spin_orbit_eV": 3.82, "dimensions_of_bonding": 3, "is_polar": false, "nearest_neighbours_Å": {"Mg–I": 2.7, "Rb–I": 3.59}, "neighbours": {"Rb1": "10 I (8 at 4.01 and 2 at 4.11 Å)", "Rb2": "8 I (2 at 3.59, 2 at 3.67 and 4 at 3.84 Å)", "Mg": "4 I at 2.70 Å [MgI₄ tetrahedron, angles 104 to 113°]", "I1": "6 Rb (4 at 3.67 and 2 at 4.11 Å)", "I2": "1 Mg at 2.70 Å and 5 Rb (1 at 3.59, 2 at 3.84 and 2 at 4.01 Å)"}, "lowest_mixture_of_other_formulas": [{"formula": "RbMgI3", "space_group": "Pnma", "share_of_atoms": 0.556, "formation_energy_eV_per_atom": -1.433, "structure_is_from": "Alexandria"}, {"formula": "RbI", "space_group": "Fm-3m", "share_of_atoms": 0.444, "formation_energy_eV_per_atom": -1.71, "structure_is_from": "the Materials Project"}], "energy_above_that_mixture_meV_per_atom": 5}, "notes_on_the_results": {"notes": ["The relaxed crystal is itself among the listed phases, one from Alexandria.", "No moments survive from a start with parallel spins.", "The band gap is indirect, from the zone-boundary point k = (0, 0, 1) to Γ. The least direct gap lies at Γ. Here k is in the reciprocal axes of the conventional cell."], "on_the_method": {"known_error": "On compounds with a large volume per atom in our tests, it missed measured formation enthalpies by 0.06 eV per atom and volumes by 1.7% on average. Its competing phases and elements may have used any of our builds. Put on one zero, their energies agreed within 0.13 meV per atom in nine of ten, but about one magnetic run in fifty ended in another state."}}, "run_times": {"relaxation_and_ground_state": ["The learned potential PET-MAD, first guess at the structure, which DFT may not use (18 atoms): 9 s on 4 vCPUs (Intel Xeon).", "Our DFT code, r²SCAN+rVV10 single point, 2 runs (18 atoms): 22 s (2×2×2 k-mesh) and 44 s (16 k-points, spin-polarised) on 4 vCPUs (Intel Xeon).", "Our DFT code, r²SCAN+rVV10 relaxation, 2 runs (18 atoms): 15 s (75 k-points, 2 steps) and 18 s (16 k-points, 6 steps) on 16 vCPUs (Intel Xeon).", "Our DFT code, r²SCAN+rVV10 single point with band energies, 2 runs (18 atoms, 16 k-points): 12 s (bands at 13 k-points) and 22 s (bands at 31 k-points) on 16 vCPUs (Intel Xeon).", "Our DFT code, r²SCAN+rVV10+SOC single point with band energies, 2 runs (18 atoms, 2×2×2 k-mesh): 9 s (with a search for the band edges over many further k-points) and 21 s (bands at 8 k-points) on 16 vCPUs.", "Together these used 31 vCPU-minutes."]}}